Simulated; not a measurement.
{"formula": "PbMn5Br12", "space_group": "C2/m", "property": "relaxed structure and formation energy", "method": {"name": "r²SCAN+U+rVV10 (U = 1.7 eV on Mn)", "program": "our DFT code", "known_error": "On oxides and halides with a U in our tests, it missed measured formation enthalpies by 0.03 eV per atom and volumes by 2% on average. Its competing phases and elements may have used any of our builds. Put on one zero, their energies agreed within 0.13 meV per atom in nine of ten, but about one magnetic run in fifty ended in another state."}, "notes": ["A learned potential took the relaxation's first steps, and DFT finished it. No distortion of lower symmetry was looked for, except any that an order of spins or orbitals brings, so the crystal may be unstable against one.", "The values with spin–orbit coupling rest on a further run, with no atom moved and the spins started along c. All the others leave it out. In our tests on six compounds, our DFT code and VASP differed by 0.01 eV per atom on average in the coupling's effect on the formation energy.", "The hull is built from a list of measured and predicted phases of these elements, in the same method. Most of those were relaxed by a learned potential and then loosely by DFT, which in a few left the potential's cell as it was.", "The energies of the metals with a U, and of O₂, F₂ and Cl₂, each have a shift that is fitted to measured formation enthalpies.", "A label such as Mn1 counts that element's sites, in the structure's order.", "The formation energy is relative to fcc Pb, Mn's fitted energy and solid Br₂.", "Our list of phases has no other structure of this formula, so none was compared.", "In our tests on five chlorides and bromides, the gap in r²SCAN with a U was up to 1.5 eV too narrow.", "With spin–orbit coupling a gap in r²SCAN+U+rVV10 is usually too narrow, so it needn't be nearer the real one than the gap without.", "r²SCAN+U+rVV10 can choose the wrong magnetic order, or give one to a crystal that really has none."], "caution": "Some of these results are doubtful; see the notes after them.", "values": {"formation_energy_eV_per_atom": -1.206, "energy_above_hull_meV_per_atom": 19, "band_gap_eV": 3.53, "density_g_per_cm3": 4.7, "volume_Å3_per_atom": 28.27, "magnetic_order": "ferrimagnetic", "kind_of_order_is_decided_in_this_method": false, "net_moment_μB_per_formula_unit": 5.0, "formation_energy_with_spin_orbit_eV_per_atom": -1.187, "band_gap_with_spin_orbit_eV": 3.32, "dimensions_of_bonding": 2, "is_polar": false, "nearest_neighbours_Å": {"Mn–Br": 2.7, "Pb–Br": 2.99}, "neighbours": {"Pb": "6 Br at 2.99 Å [PbBr₆ octahedron, angles 86 to 94°]", "Mn1, Mn2 and Mn3": "6 Br at 2.70 to 2.73 Å [MnBr₆ octahedron, angles 86 to 98°]", "Br1 and Br3": "3 Mn at 2.71 to 2.73 Å", "Br2 and Br4": "2 Mn at 2.70 Å (94° apart) and 1 Pb at 2.99 Å"}, "shortest_distances_of_other_pairs_Å": {"Mn–Mn": 3.94, "Pb–Mn": 3.95}, "lowest_mixture_of_other_formulas": [{"formula": "MnBr2", "space_group": "P-3m1", "share_of_atoms": 0.833, "formation_energy_eV_per_atom": -1.259, "structure_is_from": "the Materials Project"}, {"formula": "PbBr2", "space_group": "Pnma", "share_of_atoms": 0.167, "formation_energy_eV_per_atom": -1.055, "structure_is_from": "the Materials Project"}], "energy_above_that_mixture_meV_per_atom": 19}, "structure": {"cell": {"a": 6.846, "b": 11.857, "c": 12.743, "beta": 100.31}, "sites": [["Pb", "2a", 0, 0, 0], ["Mn", "2d", 0, 0.5, 0.5], ["Mn", "4g", 0, 0.3333, 0], ["Mn", "4h", 0, 0.1663, 0.5], ["Br", "4i", 0.1263, 0, 0.3807], ["Br", "4i", 0.4109, 0, 0.1276], ["Br", "8j", 0.128, 0.3336, 0.3829], ["Br", "8j", 0.1417, 0.1842, 0.8724]], "relaxed_in": "r²SCAN+U+rVV10 (U = 1.7 eV on Mn)", "before_relaxation": {"source": "a calculated one from the Alexandria database", "space_group": "C2/m", "cell": {"a": 6.891, "b": 11.936, "c": 14.137, "beta": 99.3}, "sites": [["Pb", "2a", 0, 0, 0], ["Mn", "2d", 0, 0.5, 0.5], ["Mn", "4g", 0, 0.3334, 0], ["Mn", "4h", 0, 0.1666, 0.5], ["Br", "4i", 0.1305, 0, 0.3944], ["Br", "4i", 0.4097, 0, 0.1145], ["Br", "8j", 0.1327, 0.3329, 0.3949], ["Br", "8j", 0.1479, 0.1858, 0.8855]]}}, "notes_on_the_results": {"notes": ["Through its 6 Br, Pb shares edges with 6 Mn. Through their 6 Br, Mn1 and Mn3 each share edges with 6 Mn. Through its 6 Br, Mn2 shares edges with 3 Pb and 3 Mn.", "The strongest bonds, judged by their lengths, form layers, and the shortest contact between those is Br–Br at 3.87 Å.", "The magnetic order is undecided, since the lowest states are too close to rank with confidence.", "Occupations of the d shells' natural orbitals, out of 1 for each spin, with U = 1.7 eV on Mn: Mn1, majority 1.00 × 5 and minority 0.10 × 2, 0.02 × 3; Mn2, majority 1.00 × 5 and minority 0.10 × 2, 0.02 × 3; Mn3, majority 1.00 × 5 and minority 0.10 × 2, 0.02 × 3.", "Whether the band gap is direct is left open, since the calculated cell is nearly 6 copies of a smaller one, whose bands it folds together."]}, "run_times": {"relaxation_and_ground_state": ["The learned potential PET-OMat, first guess at the structure, which DFT may not use (18 atoms): 11 s on 4 vCPUs (AMD EPYC).", "Our DFT code, r²SCAN+U+rVV10 single point, 31 runs (spin-polarised): from 7 s (36 atoms, 6 k-points, light settings) to 32 s (72 atoms, 4 k-points, light settings) on 16 vCPUs, summing to 7.8 min.", "Our DFT code, r²SCAN+U+rVV10 single point, 11 runs (18 atoms, spin-polarised, light settings): from 14 s to 23 s (both of those: 12 k-points) on 4 vCPUs (Intel Xeon), summing to 3.4 min.", "Our DFT code, r²SCAN+U+rVV10 relaxation, 6 runs (spin-polarised): from 22 s (18 atoms, 24 k-points, 2 steps) to 76 s (36 atoms, 48 k-points, 2 steps) on 16 vCPUs (Intel Xeon), summing to 3.9 min.", "Our DFT code, r²SCAN+U+rVV10 single point with band energies, 4 runs (18 atoms, spin-polarised): from 14 s (12 k-points, bands at 15 k-points) to 76 s (96 k-points, bands at 34 k-points) on 16 vCPUs (Intel Xeon), summing to 3.2 min.", "Our DFT code, r²SCAN+U+rVV10+SOC single point with band energies, 2 runs (18 atoms, 12 k-points): 59 s (bands at 15 k-points) and 73 s (with a search for the band edges over many further k-points) on 16 vCPUs (Intel Xeon).", "Together these used 4.8 vCPU-hours."]}}